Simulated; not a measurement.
{"formula": "Zn2InTaN4", "space_group": "Pmn2_1", "property": "surface energy and band edges", "of": {"face": "(0 1 0)", "termination": "Zn2N2, with InTaN at 0.91 Å beneath it as cut"}, "method": {"name": "r²SCAN on a slab, with HSE06 for the band edges that are marked so", "program": "dft", "known_error": "In our tests on ten faces, ionisation energies were on average 0.4 eV off in HSE06 and 0.8 in r²SCAN, and up to 1.1 and 1.7 too low (MgO), and seven faces' affinities 0.3 and 0.4 eV off on average, and up to 0.9 and 1.2; the surface energy is untested."}, "notes": ["The band edges are the crystal's own, and leave out the face's states in the gap.", "The cut breaks 10.9 Zn–N (2.03 Å) bonds per nm², for the two new faces together.", "The slab is bare and stoichiometric. A learned potential (PET-OMat) chose its cut and starting positions, from which r²SCAN relaxed it, with its middle held. A reconstruction may have been missed.", "The values leave out spin–orbit coupling.", "The remaining notes are on the crystal's structure and ground state.", "The gap in r²SCAN is typically 20 to 30% too narrow, by our tests."], "structure": {"cell": {"a": 6.777, "b": 5.769, "c": 5.419}, "sites": [["Zn", "4b", 0.249, 0.1678, 0], ["In", "2a", 0, 0.3282, 0.4992], ["Ta", "2a", 0, 0.6768, 0.0015], ["N", "2a", 0, 0.3522, 0.8986], ["N", "2a", 0, 0.6815, 0.3596], ["N", "4b", 0.2342, 0.8355, 0.8777]], "relaxed_in": "r²SCAN", "starting_structure": "a calculated one from the Alexandria database", "slab": {"atoms": 48, "thickness_A": 17.3, "surface_cell": {"a": 5.42, "b": 6.78, "gamma": 90.0}}}, "values": {"surface_energy_J_per_m2": 0.94, "ionisation_energy_eV": 5.89, "electron_affinity_eV": 3.75, "ionisation_energy_hse06_eV": 6.37, "electron_affinity_hse06_eV": 3.42, "gap_at_face_eV": 2.0, "filled_surface_states_above_valence_top_eV": 0.14, "tensile_surface_stress_averaged_over_directions_N_per_m": -1.0, "outer_atoms_move_out_from_slab_middle_A": {"Zn": -0.31, "N": -0.06}}, "ground_state": {"method": "r²SCAN", "program": "dft", "energy_above_hull_meV_per_atom": 0, "magnetic_order": "none"}, "run_times": {"this_property": ["The learned potential PET-OMat, first guess at the structure, which DFT may not use (16 atoms): 9 s on 4 vCPUs (AMD EPYC).", "The learned potential PET-OMat, screening and relaxations of candidate slabs, 3 runs (at most 128 atoms): from 2.0 min (1 face) to 7.8 min (13 faces) on 16 vCPUs (AMD EPYC), summing to 12 min.", "r²SCAN relaxation in a fixed cell, 6 runs (cell with vacuum): from 21 s (32 atoms, 9 k-points, 5 steps) to 47 s (96 atoms, 6 k-points, 4 steps) on 16 vCPUs, summing to 3.3 min.", "r²SCAN single point, 7 runs: from 12 s (16 atoms, 72 k-points) to 45 s (48 atoms, 12 k-points, cell with vacuum) on 4 vCPUs (AMD EPYC), summing to 2.8 min.", "r²SCAN single point, 5 runs (cell with vacuum): from 13 s (64 atoms, 3 k-points) to 38 s (96 atoms, 8 k-points) on 16 vCPUs (AMD EPYC), summing to 2.3 min.", "r²SCAN single point with band energies, 3 runs (cell with vacuum): from 66 s (48 atoms, 12 k-points, bands at 22 k-points) to 2.2 min (80 atoms, 12 k-points, bands at 22 k-points) on 16 vCPUs, summing to 5.3 min.", "r²SCAN single point with band energies, 2 runs (16 atoms, bands at 1 k-point): 12 s (36 k-points) and 15 s (54 k-points) on 4 vCPUs (Intel Xeon).", "HSE06 single point with band energies (16 atoms, 54 k-points, bands at 2 k-points): 19 s on 16 vCPUs (AMD EPYC).", "HSE06 single point, 3 runs (cell with vacuum): from 45 s (32 atoms, 6 k-points) to 1.9 min (64 atoms, 3 k-points) on 16 vCPUs (AMD EPYC), summing to 3.9 min.", "Together these used 7.5 vCPU-hours.", "These runs were for 3 cuts of its faces together."]}}